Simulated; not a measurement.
{"defect": "a vacancy of O", "place": "4.7 Å into the amorphous ZrO₂ from interface 2, amorphous ZrO₂ over amorphous SiO₂", "stack": "amorphous ZrO₂ on amorphous SiO₂", "series": ["the O vacancy in a stack of amorphous ZrO₂ on amorphous SiO₂, by its depth at interface 2, amorphous ZrO₂ over amorphous SiO₂"], "model": "The clean cell has 225 atoms and is 11.0 × 11.0 Å in the plane. It repeats 12 Å of amorphous ZrO₂ and 12 Å of amorphous SiO₂, with no vacuum. The periodic stack has 12 Å of amorphous ZrO₂ and 12 Å of amorphous SiO₂, with two abrupt interfaces and no hydrogen. Both glasses were melted and quenched together, with walls to keep their cations from mixing, on the learned potential NEP89, and then annealed on the learned potential PET-MAD, while a restraint kept the layers from polarising along the normal. This one was chosen from 12 that r²SCAN relaxed, by their energies, gaps, built-in fields and odd coordinations. It was made with Hf, of which Zr then replaced all. r²SCAN aged it by keeping whichever of 483 local disturbances lowered it, and relaxed its atoms and its period at a fixed area. It is one model of many possible local structures.", "method": "Plane-wave PAW DFT in our DFT code, with waves that fade out about a cutoff of 510 eV and end at 561, the one k-point (¼, ¼, ¼) and 0.01 eV of Gaussian smearing. The meta-GGA r²SCAN and the screened hybrid HSE06 each relaxed all the atoms, at a fixed lattice. The learned potential PET-MAD, which knows no charge, relaxed 36 starts near this site and proposed 8 forms. Rough neutral single points, and then the relaxed states' orbitals, suggested which charges could be stable with the Fermi level between about -0.2 and 5.3 eV on HSE06's scale below. No charge past ±4 was tried, nor past ±2 in a cell that differs from the clean one only by an O atom or an added H. r²SCAN relaxed the likeliest forms, and some that were built by rule, with the charge +2, +1, 0 or −1. In each charge that it held, it also relaxed any new form among the lowest two that another learned potential found from those forms and 32 or more distortions. That search had two rounds, whose starts and forms are counted together, repeats included. The second had more and other distortions, and handed up to twice as many forms to r²SCAN. HSE06 relaxed the lowest of them and further starts, with the charge +2, +1, 0 or −1. Each charge's lowest state was then solved again, in every functional, with a free spin and a search for lower electronic states. A charge counts only if it stays at the defect. Its periodic images are removed by this study's own solution of Komsa and Pasquarello's model, with a Gaussian charge and a fitted dipole between layers of calculated permittivity, lined up at the far atoms. As a check, HSE06 relaxed each state again in a cell of twice the area, without that search. A layer's band edges are calculated apart, in the same functional on a k-mesh, and lined up by the potential at its inner atoms. They are the bulk material's, and lack a thin layer's confinement, though a monolayer's are those of the lone sheet. A crystal's have r²SCAN's shift from spin–orbit coupling, which nothing else has, and a glass's lie in the tails of its bands. No energy has vibrations or temperature.", "known_errors": "Against 10 measured levels of dangling bonds at Si and SiC under SiO₂, HSE06 was 0.58 eV off on average (28% of the gap). That failed our check, as it did no better between like cases than predicting no change. On Si its +1/0 levels were on average 0.31 eV too low (28%), and its 0/−1 levels 0.13 eV too high (12%). On SiC those of a C adatom over a second-layer C, which may not be the measured centre, were 2.01 eV too high (62%). Against 46 measured levels of main-group defects in bulk crystals, placed in the middle of such stacks' channels, HSE06 gave a value for 43, and was 0.13 eV off on average (7% of the gap). That missed our marks, but beat predicting no change between like cases. Against 24 measured levels of transition metals placed likewise, HSE06 was 0.18 eV off on average (13% of the gap). That passed our check. Against 9 measured levels in insulators, which are less surely assigned, HSE06 gave a value for 7, and was 0.54 eV off on average (8% of the insulator's calculated gap), mostly too low. That missed our marks, but beat predicting no change between like cases. Against 36 measured valence offsets at insulators, HSE06 was 0.73 eV off on average (36% of their size), mostly too low. That missed our marks, but beat predicting no change between like cases. HSE06's isotropic hyperfine couplings were a median of 22% from 9 measured ones. That missed our marks, but beat predicting no change between like cases. A 4×4 k-mesh moved r²SCAN's formation energies of seven defects by up to 0.03 eV (about 1%) in a stack on Si that is 12 Å wide, and a Si vacancy's by 0.18 eV (about 5%) in one of 11 Å. The search for forms had one round unless the method says two, and it can miss a lower one, above all in a glass. After one round, a harder search put some charge over 0.1 eV lower in r²SCAN in 18 of 70 random defects, by 0.55 eV on average (19% of those formation energies) and up to 1.3. After two, a third round did so in 8 of 50 others, by 0.47 eV on average (23% of those formation energies) and up to 1.0. A state with fewer than two unpaired electrons had our DFT code's light search for lower electronic states, and its standard one lowered none of 180 such states. In 139 defects, VASP's r²SCAN levels on the same structures differed by 0.02 eV on average (0.8% of the first layer's HSE06 gap).", "notes": ["In HSE06's charge +2 the stack has rebonded well beyond the defect, and an atom over 5 Å away has moved by over 1 Å. Its energy and levels include that rearrangement.", "In HSE06's charge +2 the atoms that have moved or rebonded reach nearly or right across the cell, so that form may need its own periodic images. ", "In HSE06 the far atoms' potential fits the model of charge +2 poorly, so its correction is less sure.", "No vacancy was annealed. An ionic glass can close up around an ionised one, so charge +2 may reach lower forms, which would raise its levels. In two bulk cells of amorphous IGZO, anneals gained 0.5 to 0.9 eV, though much of that may have been the glass's own ageing.", "A level within about 1 eV of an edge of amorphous ZrO₂ may be that of a carrier which the glass traps by itself, beside the defect."], "conventions": "Edges, levels and orbitals count from each functional's own valence edge of amorphous ZrO₂, where that layer comes nearest to the defect. A formation energy has the Fermi level there, and exchanges atoms with O₂ molecules. Atoms keep their numbers in the clean stack. The near atoms' places count from the defect's centre, with z across the layers. Each is at its periodic image nearest that, so a bond may cross the cell's edge. An IAO charge is an atom's charge in our DFT code's intrinsic atomic orbitals. A distortion includes any shift of whole layers against each other, which so small a cell can exaggerate.", "the_site_in_the_clean_stack_in_HSE06": {"atoms": [{"atom": "O186", "bonds_angstrom": ["Zr 1.972", "Zr 2.015"], "bond_angles_degrees": [152.0], "iao_charge": -0.76}], "distances_between_its_neighbours_angstrom": [3.87]}, "band_edges_eV": {"HSE06": {"amorphous ZrO₂": {"valence": 0.0, "conduction": 5.06}, "amorphous SiO₂": {"valence": -0.54, "conduction": 6.93}}, "HISS": {"amorphous ZrO₂": {"valence": 0.0, "conduction": 5.85}, "amorphous SiO₂": {"valence": -0.66, "conduction": 7.88}}, "TASK": {"amorphous ZrO₂": {"valence": 0.0, "conduction": 4.67}, "amorphous SiO₂": {"valence": -0.54, "conduction": 7.96}}, "r²SCAN": {"amorphous ZrO₂": {"valence": 0.0, "conduction": 3.99}, "amorphous SiO₂": {"valence": -0.44, "conduction": 5.92}}}, "lowest held charges as the Fermi level rises through the gap of amorphous ZrO₂": {"HSE06": ["+2", "0"], "HISS": ["+2", "0"], "TASK": ["+2", "0"], "r²SCAN": ["+2", "0"]}, "charge_transition_levels": [{"charges": "+2/+1", "eV": {"HSE06": 4.55, "HISS": 5.1, "TASK": 4.28, "r²SCAN": 3.86}, "against amorphous ZrO₂": {"in the gap": ["HSE06", "HISS", "TASK", "r²SCAN"]}, "in_HSE06": {"both_charges_can_be_the_lowest": false, "mass_weighted_distortion_angstrom_root_u": 21.1, "note": "The two charges differ in their bonds, so the distortion and any relaxation energy include that rebonding, which may have a barrier.", "note_on_the_distortion": "Its largest move is O76's, about 10 Å from the defect, and may be a rearrangement of the stack's own. The atoms within 5 Å of the defect give 14.8 Å√u.", "from the edges of amorphous ZrO₂, eV": {"over_valence": 4.55, "under_conduction": 0.51}, "from the edges of amorphous SiO₂, eV": {"over_valence": 5.1, "under_conduction": 2.38}, "at the fixed atoms of charge +1": {"vertical_level_eV": 2.9, "relaxation_energy_eV": 1.65}}}, {"charges": "+2/0", "eV": {"HSE06": 4.42, "HISS": 5.01, "TASK": 4.15, "r²SCAN": 3.69}, "against amorphous ZrO₂": {"in the gap": ["HSE06", "HISS", "TASK", "r²SCAN"]}, "in_HSE06": {"both_charges_can_be_the_lowest": true, "mass_weighted_distortion_angstrom_root_u": 26.0, "note": "The two charges differ in their bonds, so the distortion and any relaxation energy include that rebonding, which may have a barrier.", "from the edges of amorphous ZrO₂, eV": {"over_valence": 4.42, "under_conduction": 0.64}, "from the edges of amorphous SiO₂, eV": {"over_valence": 4.96, "under_conduction": 2.51}}}, {"charges": "+1/0", "eV": {"HSE06": 4.29, "HISS": 4.91, "TASK": 4.01, "r²SCAN": 3.52}, "against amorphous ZrO₂": {"in the gap": ["HSE06", "HISS", "TASK", "r²SCAN"]}, "in_HSE06": {"both_charges_can_be_the_lowest": false, "from the edges of amorphous ZrO₂, eV": {"over_valence": 4.29, "under_conduction": 0.77}, "from the edges of amorphous SiO₂, eV": {"over_valence": 4.83, "under_conduction": 2.64}, "at the fixed atoms of charge +1": {"vertical_level_eV": 5.14, "relaxation_energy_eV": 0.85}, "at the fixed atoms of charge 0": {"vertical_level_eV": 3.1, "relaxation_energy_eV": 1.19}, "eV in a cell of twice the area": 4.26}}], "U = E(q+1) + E(q−1) − 2E(q), in eV, by q": {"+1": {"HSE06": -0.27, "HISS": -0.19, "TASK": -0.26, "r²SCAN": -0.34}}, "charge_states": [{"charge": "+2", "formation_energy_eV": {"HSE06": -2.46, "HISS": -3.26}, "in_HSE06": {"net_spin_moment_mu_B": 0, "atoms": [{"atom": "Zr32", "bonds_angstrom": {"O221": 2.021, "O63": 2.032, "O203": 2.091, "O187": 2.127, "O54": 2.149, "O74": 2.567}, "iao_charge": 1.69, "iao_charge_in_the_clean_stack": 1.63}, {"atom": "Zr38", "bonds_angstrom": {"O107": 2.021, "O101": 2.022, "O106": 2.03, "O109": 2.054, "O120": 2.107, "O80": 2.681}, "iao_charge": 1.55, "iao_charge_in_the_clean_stack": 1.61}, {"atom": "Zr5", "bonds_angstrom": {"O218": 2.083, "O63": 2.09, "O183": 2.121, "O212": 2.168, "O213": 2.208, "O54": 2.233, "O214": 2.375}, "iao_charge": 1.66, "iao_charge_in_the_clean_stack": 1.66}, {"atom": "O170", "bonds_angstrom": {"Si138": 1.624, "Zr21": 1.985}, "bond_angles_degrees": [144.1], "iao_charge": -0.87, "iao_charge_in_the_clean_stack": -0.88}, {"atom": "Zr7", "bonds_angstrom": {"O219": 1.989, "O202": 1.994, "O224": 2.087, "O189": 2.1, "O108": 2.136, "O211": 2.142}, "iao_charge": 1.53, "iao_charge_in_the_clean_stack": 1.53}, {"atom": "O184", "bonds_angstrom": {"Zr9": 2.039, "Zr13": 2.121, "Zr37": 2.3}, "bond_angles_degrees": [96.9, 104.9, 147.4], "iao_charge": -0.8, "iao_charge_in_the_clean_stack": -0.81}, {"atom": "Zr9", "bonds_angstrom": {"O56": 2.033, "O184": 2.039, "O160": 2.094, "O113": 2.221, "O163": 2.276, "O100": 2.298, "O64": 2.714}, "iao_charge": 1.66, "iao_charge_in_the_clean_stack": 1.62}, {"atom": "O204", "bonds_angstrom": {"Zr12": 2.048, "Zr13": 2.06, "Zr11": 2.189}, "bond_angles_degrees": [92.1, 132.6, 133.6], "iao_charge": -0.78, "iao_charge_in_the_clean_stack": -0.81}], "distances_across_the_defect_angstrom": {"Zr32–Zr38": 5.44}, "new_bonds_angstrom": {"Zr3–O210": 2.19, "Zr6–O79": 2.28, "Zr8–O71": 2.43, "Zr9–O64": 2.71, "Zr9–O100": 2.3, "Zr17–O163": 2.31, "Zr19–O76": 2.46, "Zr32–O74": 2.57, "Zr35–O120": 2.38, "Zr38–O80": 2.68, "Zr39–O105": 2.29, "Zr40–O209": 2.48}, "broken_bonds_angstrom": {"Zr5–O170": 3.02, "Zr7–O184": 3.27, "Zr9–O204": 3.34, "Zr11–O69": 3.21, "Zr17–O78": 3.14, "Zr28–O89": 3.15, "Zr35–O43": 3.32, "Zr37–O63": 3.12}, "largest_move_of_a_host_atom_angstrom": {"within 5 Å": 0.95, "beyond": 1.08}, "localised_orbitals": [{"eV": 5.16, "spin": "both", "filling": 0.0, "share_on_the_near_atoms": 0.43, "largest_shares": {"Zr32": 0.21}}], "included_correction_for_periodic_images_eV": -0.05, "near_atoms_angstrom": {"O63": [0.59, -1.57, -1.93], "O73": [-0.29, -2.55, 0.43], "O101": [-1.47, 2.02, 0.78], "Zr38": [-1.25, 0.74, 2.34], "O221": [1.85, 1.05, -1.8], "O103": [-2.65, -0.65, -0.58], "Zr32": [0.33, 0.23, -2.85], "Zr15": [-1.48, -2.21, -1.14], "O107": [-0.38, -1.03, 2.8], "O203": [-1.18, 1.58, -2.33], "O202": [2.99, -1.16, 0.02], "O187": [-1.49, -0.88, -2.81], "O194": [2.03, 2.55, 0.56], "Zr37": [1.71, -2.82, 0.69], "O106": [0.43, 1.37, 3.29], "O189": [2.23, -1.93, 2.44], "O120": [-3.17, -0.12, 2.3], "O219": [2.86, 0.49, 2.75], "Zr12": [2.33, 3.09, -1.71], "O218": [2.21, -3.47, -1.15], "Zr7": [3.92, -0.88, 1.76], "Zr5": [1.97, -2.66, -3.05], "O54": [1.86, -0.68, -4.06], "Zr11": [1.12, 4.4, 0.76], "O109": [-2.08, 2.24, 3.47], "O211": [4.53, 0.9, 0.73], "O183": [3.71, -1.58, -2.51], "O74": [1.54, 1.69, -4.58], "O80": [-1.7, -0.03, 4.87], "Zr21": [-2.21, -2.06, -4.4], "O108": [-5.16, -1.35, 0.97], "O170": [-0.32, -2.26, -4.97], "O184": [3.63, -4.05, 0.99], "O204": [2.75, 4.78, -0.64], "O163": [2.6, 4.46, 2.39], "O214": [0.77, -4.69, -3.34], "O56": [4.75, 3.57, 1.43], "Zr13": [3.92, -4.57, -1.04], "O224": [4.87, -1.86, 3.33], "O212": [3.57, -4.13, -3.13], "O213": [1.98, -3.38, -5.14], "O64": [-4.33, 4.13, 3.14], "Si138": [0.66, -3.0, -6.02], "O160": [-4.83, -4.24, 2.62], "Zr9": [4.59, 5.5, 2.05], "O113": [-5.47, 5.39], "O100": [4.42, 5.13, 4.31]}}, "higher_forms_without_the_electronic_search": {"r²SCAN": [{"eV_higher": 0.06, "net_spin_moment_mu_B": 0, "new_bonds_angstrom": {"Zr3–O210": 2.21, "Zr6–O79": 2.27, "Zr8–O71": 2.73, "Zr9–O64": 2.81, "Zr9–O100": 2.39, "Zr17–O163": 2.36, "Zr32–O74": 2.57, "Zr35–O120": 2.4, "Zr38–O80": 2.69}, "broken_bonds_angstrom": {"Zr5–O170": 2.84, "Zr7–O184": 3.19, "Zr9–O204": 3.3, "Zr11–O69": 3.13, "Zr17–O78": 3.07, "Zr28–O89": 3.12, "Zr37–O63": 3.07}}, {"eV_higher": 0.49, "net_spin_moment_mu_B": 0, "new_bonds_angstrom": {"Zr6–O79": 2.47, "Zr9–O100": 2.39, "Zr14–O50": 2.26, "Zr20–O80": 2.79, "Zr32–O74": 2.59, "Zr38–O73": 2.17}, "broken_bonds_angstrom": {"Zr9–O204": 3.21, "Zr11–O69": 3.42, "Zr17–O78": 2.96, "Zr18–O73": 3.48, "Zr20–O50": 3.15, "Zr28–O89": 3.13}}]}}, {"charge": "+1", "formation_energy_eV": {"HSE06": 2.1, "HISS": 1.84, "r²SCAN": 3.01}, "in_HSE06": {"net_spin_moment_mu_B": 1, "atoms": [{"atom": "Zr32", "bonds_angstrom": {"O221": 2.047, "O203": 2.049, "O187": 2.116, "O63": 2.187, "O54": 2.231}, "iao_charge": 1.38, "iao_charge_in_the_clean_stack": 1.63}, {"atom": "Zr38", "bonds_angstrom": {"O106": 2.015, "O101": 2.031, "O107": 2.041, "O120": 2.065, "O109": 2.122}, "iao_charge": 1.55, "iao_charge_in_the_clean_stack": 1.61}], "distances_across_the_defect_angstrom": {"Zr32–Zr38": 4.62}, "largest_move_of_a_host_atom_angstrom": {"within 5 Å": 0.45, "beyond": 0.19}, "hirshfeld_spins": {"Zr32": 0.53, "Zr38": 0.12}, "hyperfine_couplings_MHz": [{"atom": "Zr32", "isotope": "Zr-91", "isotropic": -280.7, "principal_values": [-297.7, -278.6, -265.8]}, {"atom": "Zr38", "isotope": "Zr-91", "isotropic": -47.6, "principal_values": [-55.3, -44.3, -43.2]}, {"atom": "O63", "isotope": "O-17", "isotropic": -10.3, "principal_values": [-19.2, -6.0, -5.6]}, {"atom": "Zr5", "isotope": "Zr-91", "isotropic": -10.2, "principal_values": [-10.7, -10.5, -9.4]}], "localised_orbitals": [{"eV": 3.3, "spin": "up", "filling": 1.0, "share_on_the_near_atoms": 0.88, "largest_shares": {"Zr32": 0.46, "Zr38": 0.09, "O63": 0.08}}, {"eV": 4.94, "spin": "down", "filling": 0.0, "share_on_the_near_atoms": 0.56, "largest_shares": {"Zr38": 0.2, "Zr32": 0.1, "Zr2": 0.03}}, {"eV": 5.11, "spin": "up", "filling": 0.0, "share_on_the_near_atoms": 0.38, "largest_shares": {"Zr38": 0.16, "Zr32": 0.07, "Zr33": 0.07}}], "included_correction_for_periodic_images_eV": 0.0, "near_atoms_angstrom": {"Zr38": [-1.07, 0.59, 2.04], "Zr32": [0.32, 0.29, -2.36], "O63": [0.54, -1.79, -1.72], "O73": [-0.58, -2.42, 0.58], "O101": [-1.44, 2.1, 0.73], "O103": [-2.73, -0.62, -0.63], "O221": [1.99, 1.25, -1.67], "Zr15": [-1.59, -2.19, -1.13], "Zr37": [1.41, -2.62, 0.24], "O203": [-1.19, 1.67, -2.24], "O202": [2.87, -1.1, -0.22], "O107": [-0.46, -1.14, 2.93], "O187": [-1.43, -2.78], "O106": [0.52, 1.2, 3.12], "O189": [1.97, -2.02, 2.11], "O194": [2.23, 2.7, 0.8], "O120": [-3.02, -0.06, 2.15], "O54": [1.77, -0.51, -3.85], "O109": [-1.96, 1.98, 3.38]}}, "change of HSE06's formation energy in a cell of twice the area, eV": 0.01, "higher_forms_without_the_electronic_search": {"HSE06": [{"eV_higher": 0.08, "net_spin_moment_mu_B": 1, "new_bonds_angstrom": {"Zr3–O210": 2.24, "Zr6–O79": 2.28, "Zr9–O100": 2.43, "Zr17–O163": 2.36, "Zr32–O74": 2.61, "Zr35–O120": 2.37, "Zr38–O80": 2.75, "Zr39–O105": 2.29}, "broken_bonds_angstrom": {"Zr5–O170": 2.95, "Zr7–O184": 3.21, "Zr9–O204": 3.27, "Zr11–O69": 3.16, "Zr17–O78": 3.1, "Zr28–O89": 3.1, "Zr35–O43": 3.19, "Zr37–O63": 3.08}}]}}, {"charge": "0", "formation_energy_eV": {"HSE06": 6.39, "HISS": 6.76, "r²SCAN": 6.53}, "in_HSE06": {"net_spin_moment_mu_B": 0, "atoms": [{"atom": "Zr32", "bonds_angstrom": {"O221": 2.031, "O203": 2.037, "O187": 2.138, "O63": 2.185, "O54": 2.358}, "iao_charge": 1.28, "iao_charge_in_the_clean_stack": 1.63}, {"atom": "Zr38", "bonds_angstrom": {"O106": 2.04, "O101": 2.048, "O107": 2.073, "O120": 2.103, "O109": 2.623, "Zr32": 3.891}, "iao_charge": 1.35, "iao_charge_in_the_clean_stack": 1.61}], "distances_across_the_defect_angstrom": {"Zr32–Zr38": 3.89}, "largest_move_of_a_host_atom_angstrom": {"within 5 Å": 0.15, "beyond": 0.07}, "localised_orbitals": [{"eV": 3.39, "spin": "both", "filling": 1.0, "share_on_the_near_atoms": 0.9, "largest_shares": {"Zr32": 0.32, "Zr38": 0.26, "O63": 0.05, "O73": 0.05}}, {"eV": 5.22, "spin": "both", "filling": 0.0, "share_on_the_near_atoms": 0.53, "largest_shares": {"Zr38": 0.15, "Zr32": 0.11, "Zr33": 0.09, "Zr15": 0.05}}], "included_correction_for_periodic_images_eV": 0.0, "near_atoms_angstrom": {"Zr38": [-0.93, 0.37, 1.66], "Zr32": [0.29, 0.28, -2.04], "O63": [0.49, -1.87, -1.71], "O73": [-0.67, -2.46, 0.63], "O101": [-1.48, 2.12, 0.74], "O221": [1.99, 1.3, -1.61], "Zr37": [1.34, -2.57, 0.23], "O103": [-2.78, -0.63, -0.65], "Zr15": [-1.61, -2.18, -1.1], "O203": [-1.19, 1.68, -2.13], "O202": [2.84, -1.1, -0.24], "O106": [0.48, 1.13, 2.92], "O187": [-1.41, -0.8, -2.76], "O107": [-0.49, -1.18, 2.96], "O189": [1.95, -2.04, 2.1], "O120": [-2.95, -0.09, 2.04], "O194": [2.25, 2.73, 0.82], "O54": [1.72, -0.47, -3.75], "O109": [-1.99, 2.01, 3.41]}}, "change of HSE06's formation energy in a cell of twice the area, eV": -0.02}], "to_add_to_HSE06's_formation_energies_eV": {"with O from amorphous ZrO₂ that is in equilibrium with the element Zr": -5.16}, "charges_tried_and_not_held": {"HSE06": {"−1": "an electron lay in the stack's own empty states, wholly or in part"}, "r²SCAN": {"−1": "an electron lay in the stack's own empty states, wholly or in part"}}, "agreement_of_the_functionals": {"formation_energies_of_one_sign": "3 of 3"}, "run_times": ["r²SCAN relaxation in our DFT code, 14 runs (224 to 225 atoms): 62 to 2,152 s each on 16 vCPUs (AMD EPYC, Intel Xeon).", "search of the defect's forms with the learned potential PET-MAD, 2 runs (224 atoms): 274 to 295 s each on 16 vCPUs (AMD EPYC).", "r²SCAN single point with a search for lower states in our DFT code, 5 runs (224 to 225 atoms): 164 to 845 s each on 16 vCPUs (AMD EPYC, AMD EPYC 9755, Intel Xeon).", "r²SCAN rough single points on the proposed forms in our DFT code, 2 runs (224 atoms): 116 to 117 s each on 16 vCPUs (AMD EPYC).", "relaxations with a learned potential, and not DFT, 6 runs (224 atoms): 8 to 17 s each on one shared H100.", "HSE06 relaxation in our DFT code, 7 runs (224 to 225 atoms): 460 to 4,845 s each on 16 vCPUs (AMD EPYC, Intel Xeon, Intel Xeon 6975P-C).", "HSE06 single point with a search for lower states in our DFT code, 4 runs (224 to 225 atoms): 636 to 1,272 s each on 32 vCPUs (AMD EPYC).", "HISS single point with a search for lower states in our DFT code, 3 runs (224 atoms): 55 to 91 s each on one H100.", "HISS single point with a search for lower states in our DFT code (225 atoms): 663 s on 32 vCPUs (AMD EPYC).", "TASK single point with a search for lower states in our DFT code, 3 runs (224 atoms): 12 to 22 s each on one H100.", "TASK single point with a search for lower states in our DFT code (225 atoms): 143 s on 16 vCPUs (AMD EPYC).", "HSE06 single point with a search for lower states in our DFT code, 3 runs (224 atoms): 42 to 64 s each on one H100.", "r²SCAN relaxation in our DFT code (225 atoms): 14 s on one H100.", "HSE06 relaxation in our DFT code (450 atoms): 30 s on one H200.", "HSE06 relaxation in our DFT code, 3 runs (449 atoms): 56 to 92 s each on one H100."]}